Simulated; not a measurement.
{"formula": "Cd6TiO8", "space_group": "Fm-3m", "property": "relaxed structure and formation energy", "method": {"name": "r²SCAN", "program": "dft", "known_error": "On oxides and halides in our tests, it missed measured formation enthalpies by 0.07 eV per atom and volumes by 1% on average. Its competing phases and elements may have used any of our builds. Put on one zero, their energies agreed within 0.13 meV per atom in nine of ten, but about one magnetic run in fifty ended in another state."}, "notes": ["A learned potential took the relaxation's first steps, and DFT finished it. No distortion of lower symmetry was looked for, except any that an order of spins or orbitals brings, so the crystal may be unstable against one.", "The hull is built from a list of measured and predicted phases of these elements, in the same method. Most of those were relaxed by a learned potential and then loosely by DFT, which in a few left the potential's cell as it was.", "In our tests the cohesive energies of 22 transition metals missed by 0.4 eV per atom on average, and a compound carries its elements' errors in proportion.", "A label such as O1 counts that element's sites, in the structure's order.", "The formation energy is relative to hcp Cd, ω-Ti (lower in r²SCAN than its usual form) and O₂ molecules.", "Our list of phases has no other structure of this formula, so none was compared."], "values": {"formation_energy_eV_per_atom": -1.635, "energy_above_hull_meV_per_atom": 52, "cohesive_energy_eV_per_atom": 3.89, "band_gap_eV": 0.82, "gap_is_direct": true, "least_direct_gap_eV": 0.82, "density_g_per_cm3": 7.02, "volume_Å3_per_atom": 13.41, "magnetic_order": "none", "dimensions_of_bonding": 3, "is_polar": false, "nearest_neighbours_Å": {"Ti–O": 1.99, "Cd–O": 2.33}, "neighbours": {"Cd": "6 O (2 at 2.33 and 4 at 2.35 Å) [CdO₆ octahedron, angles 74 to 106°]", "Ti": "6 O at 1.99 Å [TiO₆ octahedron]", "O1": "6 Cd at 2.33 Å", "O2": "1 Ti at 1.99 Å and 4 Cd at 2.35 Å"}, "shortest_distances_of_other_pairs_Å": {"Cd–Cd": 3.29, "Cd–Ti": 3.29}, "lowest_mixture_of_other_formulas": [{"formula": "CdO", "space_group": "Fm-3m", "share_of_atoms": 0.667, "formation_energy_eV_per_atom": -1.257, "structure_is_from": "the Materials Project"}, {"formula": "CdTiO3", "space_group": "R-3", "share_of_atoms": 0.333, "formation_energy_eV_per_atom": -2.547, "structure_is_from": "the Materials Project"}], "energy_above_that_mixture_meV_per_atom": 52}, "structure": {"cell": {"a": 9.302}, "sites": [["Cd", "24d", 0, 0.25, 0.25], ["Ti", "4a", 0, 0, 0], ["O", "8c", 0.25, 0.25, 0.25], ["O", "24e", 0.2144, 0, 0]], "relaxed_in": "r²SCAN", "before_relaxation": {"source": "a calculated one from the Alexandria database", "space_group": "Fm-3m", "cell": {"a": 9.445}, "sites": [["Cd", "24d", 0, 0.25, 0.25], ["Ti", "4a", 0, 0, 0], ["O", "8c", 0.25, 0.25, 0.25], ["O", "24e", 0.2133, 0, 0]]}}, "notes_on_the_results": {"notes": ["Through its 6 O, Cd shares edges with 8 Cd and 2 Ti, and corners with 6 Cd (Cd–O–Cd 164 to 180°). Through its 6 O, Ti shares edges with 12 Cd.", "No moments survive from a start with parallel spins.", "The band gap is direct, at Γ.", "At its size, the gap in r²SCAN is typically 20 to 40% too narrow, by our tests, and can be under half the real one."]}, "run_times": {"relaxation_and_ground_state": ["The learned potential PET-MAD, first guess at the structure, which DFT may not use (15 atoms): 16 s on 4 vCPUs (AMD EPYC).", "r²SCAN single point, 2 runs (15 atoms): 10 s (4×4×4 k-mesh, spin-polarised) and 15 s (6×6×6 k-mesh) on 4 vCPUs (Intel Xeon).", "r²SCAN relaxation (15 atoms, 5×5×5 k-mesh, 5 steps): 20 s on 4 vCPUs (Intel Xeon).", "r²SCAN single point with band energies, 2 runs (15 atoms, 5×5×5 k-mesh): 11 s (bands at 2 k-points) and 16 s (bands at 29 k-points) on 4 vCPUs (Intel Xeon).", "Together these used 5.9 vCPU-minutes."]}}